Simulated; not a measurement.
{"formula": "Sr2Au2Zn", "space_group": "C2/m", "property": "relaxed structure and formation energy", "method": {"name": "r²SCAN", "program": "dft", "known_error": "On alloys and other crystals with few anions or none in our tests, it missed measured formation enthalpies by 0.05 eV per atom and volumes by 1.5% on average. Its competing phases and elements may have used any of our builds. Put on one zero, their energies agreed within 0.13 meV per atom in nine of ten, but about one magnetic run in fifty ended in another state."}, "notes": ["A learned potential took the relaxation's first steps, and DFT finished it. No distortion of lower symmetry was looked for, except any that an order of spins or orbitals brings, so the crystal may be unstable against one.", "The values with spin–orbit coupling rest on a further run, with no atom moved. All the others leave it out.", "The hull is built from a list of measured and predicted phases of these elements, in the same method. Most of those were relaxed by a learned potential and then loosely by DFT, which in a few left the potential's cell as it was.", "In our tests the cohesive energies of 22 transition metals missed by 0.4 eV per atom on average, and a compound carries its elements' errors in proportion.", "The states at the Fermi level are averaged over about 0.1 eV.", "A label such as Sr1 counts that element's sites, in the structure's order.", "The formation energy is relative to fcc Sr (ferromagnetic in r²SCAN, unlike the real metal; the moments lower that metal by about 8 meV per Sr atom), fcc Au and hcp Zn.", "Our list of phases has no other structure of this formula, so none was compared."], "values": {"formation_energy_eV_per_atom": -0.684, "energy_above_hull_meV_per_atom": 15, "cohesive_energy_eV_per_atom": 3.07, "band_gap_eV": 0.0, "states_at_fermi_level_per_eV_per_atom": 0.46, "unenhanced_sommerfeld_coefficient_mJ_per_K2_per_mol_of_atoms": 1.07, "density_g_per_cm3": 8.03, "volume_Å3_per_atom": 26.25, "magnetic_order": "none", "formation_energy_with_spin_orbit_eV_per_atom": -0.692, "band_gap_with_spin_orbit_eV": 0.0, "states_at_fermi_level_with_spin_orbit_per_eV_per_atom": 0.46, "dimensions_of_bonding": 3, "is_polar": false, "nearest_neighbours_Å": {"Au–Zn": 2.62, "Sr–Au": 3.24, "Sr–Zn": 3.25}, "neighbours": {"Sr1": "4 Zn (2 at 3.25, 1 at 3.38 and 1 at 3.41 Å), 7 Au at 3.25 to 3.45 Å and 4 Sr (1 at 3.82, 1 at 4.01 and 2 at 4.05 Å)", "Sr2": "6 Au at 3.24 to 3.37 Å, 2 Zn at 3.48 Å and 6 Sr at 3.86 to 4.11 Å", "Au1": "3 Zn (2 at 2.62 and 1 at 2.90 Å), 1 Au at 3.06 Å and 6 Sr at 3.24 to 3.45 Å", "Au2": "1 Zn at 2.72 Å, 1 Au at 2.95 Å and 7 Sr (4 at 3.29, 1 at 3.34 and 2 at 3.37 Å)", "Zn": "4 Au (2 at 2.62, 1 at 2.72 and 1 at 2.90 Å) and 6 Sr at 3.25 to 3.48 Å"}, "shortest_distances_of_other_pairs_Å": {"Zn–Zn": 3.84}, "lowest_mixture_of_other_formulas": [{"formula": "SrAuZn", "space_group": "P-6m2", "share_of_atoms": 0.6, "formation_energy_eV_per_atom": -0.617, "structure_is_from": "Alexandria"}, {"formula": "SrAu", "space_group": "P2_1/m", "share_of_atoms": 0.4, "formation_energy_eV_per_atom": -0.822, "structure_is_from": "the Materials Project"}], "energy_above_that_mixture_meV_per_atom": 15}, "structure": {"cell": {"a": 11.423, "b": 4.556, "c": 11.477, "beta": 118.47}, "sites": [["Sr", "4i", 0.0123, 0, 0.34], ["Sr", "4i", 0.1907, 0, 0.1117], ["Au", "4i", 0.3475, 0, 0.433], ["Au", "4i", 0.4881, 0, 0.1224], ["Zn", "4i", 0.2788, 0, 0.6459]], "relaxed_in": "r²SCAN", "before_relaxation": {"source": "a calculated one from the Alexandria database", "space_group": "C2/m", "cell": {"a": 11.487, "b": 4.629, "c": 11.533, "beta": 118.42}, "sites": [["Sr", "4i", 0.0126, 0, 0.3396], ["Sr", "4i", 0.1903, 0, 0.1111], ["Au", "4i", 0.3491, 0, 0.4328], ["Au", "4i", 0.4858, 0, 0.1217], ["Zn", "4i", 0.2784, 0, 0.6465]]}}, "notes_on_the_results": {"notes": ["The relaxed crystal is itself among the listed phases, one from Alexandria.", "No lower state came from starting with parallel or opposed spins."]}, "run_times": {"relaxation_and_ground_state": ["The learned potential PET-MAD, first guess at the structure, which DFT may not use (10 atoms): 15 s on 4 vCPUs (AMD EPYC).", "r²SCAN single point, 2 runs (10 atoms): 15 s (128 k-points, light settings) and 25 s (40 k-points, spin-polarised) on 4 vCPUs (AMD EPYC).", "r²SCAN single point, 9 runs: from 13 s (10 atoms, 128 k-points, spin-polarised, light settings) to 39 s (20 atoms, 64 k-points, spin-polarised, light settings) on 16 vCPUs (AMD EPYC), summing to 2.8 min.", "r²SCAN relaxation, 2 runs (10 atoms): 18 s (192 k-points, 6 steps) and 25 s (450 k-points, 4 steps) on 16 vCPUs (AMD EPYC).", "r²SCAN single point with band energies (10 atoms, 200 k-points, bands at 278 k-points): 26 s on 16 vCPUs (AMD EPYC).", "r²SCAN single point with density of states (10 atoms, 100 k-points, 800-point k-mesh for the density of states): 18 s on 16 vCPUs (AMD EPYC).", "r²SCAN+SOC single point with density of states (10 atoms, 100 k-points, 800-point k-mesh for the density of states): 75 s on 16 vCPUs (AMD EPYC).", "Together these used 91 vCPU-minutes."]}}